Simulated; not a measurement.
{"formula": "C10H14N2O2S", "space_group": "P-1", "property": "spin–orbit splittings at the band edges", "method": {"name": "r²SCAN with spin–orbit coupling", "program": "dft", "known_error": "In our tests on 11 semiconductors with no atom heavier than tellurium, r²SCAN's split-off energies were typically 5% under the measured ones (in Carrier and Wei, arXiv:cond-mat/0403409), while its gaps are usually too narrow, and its spin splittings have had only one test against measurement (Sakano et al., arXiv:1205.3005)."}, "notes": ["The bands, and so the gap, were made self-consistent with spin–orbit coupling, with no atom moved.", "The crystal has an inversion, which with time reversal keeps every level twofold, so no band's spins are split.", "Coordinates of k are in the reciprocal axes of the conventional cell.", "The remaining notes are on the crystal's structure and ground state.", "In a crystal of molecules, the gap in r²SCAN+rVV10 was typically 35 to 45% narrower than by G₀W₀ in our tests."], "structure": {"cell": {"a": 8.029, "b": 8.129, "c": 9.824, "alpha": 76.89, "beta": 76.97, "gamma": 62.7}, "sites": [["C", "2i", -0.0143, 0.2325, 0.4473], ["C", "2i", 0.0055, 0.328, 0.3124], ["C", "2i", 0.1129, 0.1948, 0.5379], ["C", "2i", 0.1507, 0.3847, 0.2669], ["C", "2i", 0.2347, 0.9234, 0.0694], ["C", "2i", 0.2601, 0.2502, 0.4946], ["C", "2i", 0.321, 0.9807, 0.9264], ["C", "2i", 0.2767, 0.3456, 0.3584], ["C", "2i", 0.3273, 0.7265, 0.1375], ["C", "2i", 0.3996, 0.2078, 0.5909], ["H", "2i", 0.08, 0.2722, 0.0029], ["H", "2i", 0.1267, 0.8128, 0.5201], ["H", "2i", 0.098, 0.1184, 0.6425], ["H", "2i", 0.1655, 0.4569, 0.1607], ["H", "2i", 0.2212, 0.0263, 0.8511], ["H", "2i", 0.2445, 0.7029, 0.2377], ["H", "2i", 0.3441, 0.6308, 0.0676], ["H", "2i", 0.3538, 0.0976, 0.9254], ["H", "2i", 0.3299, 0.2826, 0.6821], ["H", "2i", 0.4504, 0.8648, 0.8894], ["H", "2i", 0.3923, 0.3862, 0.3237], ["H", "2i", 0.4698, 0.693, 0.1549], ["H", "2i", 0.4876, 0.7518, 0.4639], ["H", "2i", 0.5363, 0.9413, 0.3683], ["O", "2i", 0.1883, 0.4551, 0.8935], ["O", "2i", 0.2874, 0.6928, 0.7393], ["N", "2i", -0.0034, 0.2173, 0.0734], ["N", "2i", 0.083, 0.0331, 0.1384], ["S", "2i", 0.1396, 0.6384, 0.8101]], "relaxed_in": "r²SCAN+rVV10", "starting_structure": "a measured one from the Crystallography Open Database"}, "values": {"r²SCAN_gap_without_the_coupling_eV": 3.89, "r²SCAN_gap_with_the_coupling_eV": 3.89, "valence_top_at": "zone-boundary point k = (0.5, 0, 0)", "conduction_bottom_at": "zone-boundary point k = (0.5, 0, 0)", "valence_spin_splitting_meV": 0, "valence_spin_splitting_coefficient_α_eV_Å": 0, "conduction_spin_splitting_meV": 0, "conduction_spin_splitting_coefficient_α_eV_Å": 0}, "ground_state": {"method": "r²SCAN+rVV10", "program": "dft", "energy_above_hull_meV_per_atom": 225, "magnetic_order": "none"}, "notes_on_the_results": {"notes": ["Without the coupling, neither edge is a threefold level that lies clear of the other bands, so no split-off energy is given."]}, "run_times": {"this_property": ["r²SCAN single point, 2 runs (58 atoms): 7 s (18 k-points) and 29 s (80 k-points) on 16 vCPUs.", "r²SCAN single point with band energies, 2 runs (58 atoms, 18 k-points): 16 s (bands at 54 k-points) and 17 s (bands at 98 k-points) on 16 vCPUs (AMD EPYC).", "r²SCAN+SOC single point with band energies (58 atoms, 18 k-points, with a search for the band edges over many further k-points): 21 s on 16 vCPUs (AMD EPYC).", "Together these used 24 vCPU-minutes."]}}